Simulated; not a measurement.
{"formula": "CaLa3Se4", "space_group": "Pm-3m", "property": "plasma frequency and Fermi velocity", "method": {"name": "r²SCAN+rVV10", "program": "The DFT code and BoltzTraP2 26.3.1", "known_error": "In our tests on 28 metals, its plasma frequencies missed the measured ones by 13% in the median and were mostly too high, most of all in the magnets Fe and FeSn, at 1.7 and 2.6 times the measured."}, "notes": ["BoltzTraP2 interpolated the bands from 240 irreducible k-points. The sums over the Fermi surface are at 300 K, without spin–orbit coupling. The plasma frequency is Drude's, unscreened. All electrons are taken to have one mean free path λ, which isn't calculated. Correlations that make electrons heavier are left out."], "values": {"plasma_frequency_eV": 4.75, "rms_fermi_velocity_1e5_m_per_s": 7.25, "resistivity_times_mean_free_path_1e-16_ohm_m2": 16.2}, "structure": {"cell": {"a": 6.049}, "sites": [["Ca", "1a", 0, 0, 0], ["La", "3c", 0, 0.5, 0.5], ["Se", "1b", 0.5, 0.5, 0.5], ["Se", "3d", 0.5, 0, 0]], "relaxed_in": "r²SCAN+rVV10", "starting_structure": "a calculated one from the Alexandria database"}, "ground_state": {"method": "r²SCAN+rVV10", "program": "dft", "energy_above_hull_meV_per_atom": 33, "magnetic_order": "none"}, "notes_on_the_results": {"notes": ["On their own k-mesh, these sums have 0.46 states per eV and atom at the Fermi level."]}, "run_times": {"this_property": ["r²SCAN+rVV10 single point with band energies, 2 runs (8 atoms, 256 k-points): 13 s (bands at 28 k-points) and 20 s (bands at 56 k-points) on 4 vCPUs (AMD EPYC).", "r²SCAN+rVV10 single point with band energies, 5 runs (8 atoms, 256 k-points): from 6 s (bands at 110 k-points) to 18 s (bands at 320 k-points) on 16 vCPUs (AMD EPYC), summing to 64 s.", "BoltzTraP2, band interpolation and Boltzmann transport, 4 runs (8 atoms, 6 bands): from 6 s (28 irreducible k-points) to 8 s (240 irreducible k-points) on 4 vCPUs (Intel Xeon), summing to 27 s.", "Together these used 21 vCPU-minutes."]}}